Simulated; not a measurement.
{"formula": "C8H5F6NO4S2", "space_group": "Fdd2", "property": "orbital make-up of the electronic states", "method": {"name": "r²SCAN+rVV10, with Löwdin's projections of the states", "program": "our DFT code", "known_error": "In our tests on 61 crystals, our DFT code and VASP agreed within 0.05 eV on a centre and 1 point on a share nine times in ten, but another choice of orbitals often changes a share by 10 to 60% of itself, and typically moves a centre by 0.1 eV, or by 0.3 for an early metal's d and 0.7 for a metal's p."}, "notes": ["Our DFT code projects the states on free atoms' orbitals, made orthogonal by Löwdin's method, and our own script averages over energy, so counts and shares are approximate.", "A shell's centre is the mean energy of the middle 80% of its filled states, over all its element's atoms, and its marks are the means around their 10% and 90% points. Its count includes its share of the bonds, so a formally empty shell has one too.", "Energies are from the valence-band top, and states are counted down to −12 eV. A shell may have gaps between its marks, so its centre is a mean and needn't be a level. Weight in a distant band can pull a mark far out, and the centre too.", "The shares of the highest filled and the lowest empty state are means over any states that are degenerate with them. Those within 0.3 eV can differ, since a flatter band nearby can outweigh that state.", "The rest of the states lies in shells that aren't named, such as most elements' outer s, or in no orbital, as between the atoms.", "The remaining notes are on the crystal's structure and ground state.", "In a crystal of molecules, the gap in r²SCAN+rVV10 was typically 35 to 45% narrower than by G₀W₀ in our tests."], "caution": "Some of these results are doubtful; see the notes after them.", "values": {"filled_shells": {"C 2p": {"electrons_per_atom": 2.5, "centre_eV": -4.5, "lower_mark_eV": -9.7, "upper_mark_eV": -0.3}, "H 1s": {"electrons_per_atom": 0.7, "centre_eV": -4.88, "lower_mark_eV": -9.0, "upper_mark_eV": -2.2}, "O 2p": {"electrons_per_atom": 4.7, "centre_eV": -3.77, "lower_mark_eV": -7.0, "upper_mark_eV": -2.1}, "N 2p": {"electrons_per_atom": 3.7, "centre_eV": -5.2, "lower_mark_eV": -10.9, "upper_mark_eV": -1.7}, "S 3p": {"electrons_per_atom": 1.6, "centre_eV": -7.33, "lower_mark_eV": -10.7, "upper_mark_eV": -4.3}, "F 2p": {"electrons_per_atom": 5.2, "centre_eV": -6.22, "lower_mark_eV": -9.8, "upper_mark_eV": -4.2}}, "shares_within_0.3_eV_of_the_valence_band_top_percent": {"C 2p": 94, "O 2p": 3, "F 2p": 1, "S 3p": 1, "the rest": 1}, "shares_within_0.3_eV_of_the_conduction_band_bottom_percent": {"C 2p": 76, "S 3p": 6, "O 2p": 4, "N 2p": 3, "F 2p": 1, "the rest": 10}, "shares_of_the_highest_filled_state_percent": {"C 2p": 98, "F 2p": 1}, "shares_of_the_lowest_empty_state_percent": {"C 2p": 78, "S 3p": 5, "O 2p": 4, "N 2p": 2, "F 2p": 1, "the rest": 10}}, "structure": {"cell": {"a": 5.444, "b": 24.307, "c": 18.164}, "sites": [["C", "8a", 0, 0, 0], ["C", "8a", 0, 0, 0.1517], ["C", "16b", 0.0542, 0.1055, 0.2888], ["C", "16b", 0.0572, 0.2752, 0.3646], ["C", "16b", 0.0589, 0.2751, 0.2881], ["H", "8a", 0, 0, 0.9405], ["H", "16b", 0.0894, 0.2055, 0.758], ["H", "16b", 0.091, 0.2059, 0.8951], ["O", "16b", 0.0247, 0.2215, 0.5987], ["O", "16b", 0.0975, 0.3173, 0.9764], ["N", "8a", 0, 0, 0.2318], ["S", "16b", 0.0831, 0.2023, 0.5269], ["F", "16b", 0.0087, 0.3403, 0.5805], ["F", "16b", 0.0679, 0.3539, 0.8216], ["F", "16b", 0.1341, 0.1221, 0.2236]], "relaxed_in": "r²SCAN+rVV10", "starting_structure": "a measured one from the Crystallography Open Database"}, "ground_state": {"method": "r²SCAN+rVV10", "program": "our DFT code", "energy_above_hull_meV_per_atom": 326, "magnetic_order": "none"}, "notes_on_the_results": {"notes": ["What a shell has below the lowest energy that is counted, as in the 2s bands of N, O and F, is left out, so its count can be short. That limit may run through a band here, so the marks and centres of N 2p and S 3p may depend on it.", "The remaining notes are on the crystal's structure and ground state.", "Its volume ends 6% smaller than in the measured structure from which it began. The calculation leaves out thermal and zero-point expansion."]}, "run_times": {"this_property": ["Our DFT code, r²SCAN+rVV10 single point with density of states (52 atoms, 5×5×5 k-mesh, 11×11×11 k-mesh for the density of states): 8.9 min on 16 vCPUs (Intel Xeon)."]}}